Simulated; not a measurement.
{"formula": "Ga3AlO6", "space_group": "P-1", "property": "point defect", "of": {"defect": "Ga vacancy", "site": ["Ga", "2i", 0.1054, 0.1787, 0.7049]}, "method": {"name": "r²SCAN supercell at one k-point, searched from several starting structures in PBEsol, corrected for its size, and set against HSE06's band edges", "program": "VASP 6.6.1, with our DFT code for the band edges and the permittivity, and pydefect 0.10.1 for the correction", "known_error": "This sort of defect wasn't checked systematically, but donors' levels deeper than 0.1 eV were 0.4 eV from measured ones on average, and anion vacancies' 0.6 eV; formation energies were 0.5 eV off for Schottky and Frenkel pairs, nearly all in halides, and a like calculation of neutral oxygen vacancies was 0.8 eV off."}, "notes": ["Each charge's spin was chosen at a k-point that splits degenerate levels, and in PBEsol unless another came close there, so a higher one may be the true one. Only the nearest neighbours are listed, so longer bonds may be left out.", "The remaining notes are on the crystal's structure and ground state.", "The gap in r²SCAN is typically 20 to 30% too narrow, by our tests."], "caution": "Some of these results are doubtful; see the notes after them.", "values": {"stable_charges": null, "transition_levels": null, "formation_energy_with_fermi_level_at_valence_band_top_eV": null, "formation_energy_with_fermi_level_in_mid_gap_eV": null}, "structure": {"cell": {"a": 6.001, "b": 6.244, "c": 6.498, "alpha": 71.31, "beta": 62.51, "gamma": 76.06}, "sites": [["Ga", "2i", 0.0764, 0.3186, 0.1892], ["Ga", "2i", 0.1054, 0.1787, 0.7049], ["Ga", "2i", 0.401, 0.8149, 0.2957], ["Al", "2i", 0.4206, 0.6808, 0.8207], ["O", "2i", 0.0618, 0.6551, 0.0613], ["O", "2i", 0.1294, 0.9929, 0.248], ["O", "2i", 0.2335, 0.3286, 0.3884], ["O", "2i", 0.2851, 0.6709, 0.6145], ["O", "2i", 0.3706, 0.998, 0.7633], ["O", "2i", 0.4497, 0.352, 0.9365]], "relaxed_in": "r²SCAN", "starting_structure": "an ordered model of a disordered alloy, made by putting other elements into a structure from the Materials Project or the Crystallography Open Database and relaxing it with the learned potential PET-OMat"}, "ground_state": {"method": "r²SCAN", "program": "our DFT code", "energy_above_hull_meV_per_atom": 3, "magnetic_order": "none"}, "notes_on_the_results": {"notes": ["Charges from +3 to −3 were calculated, in a supercell of 100 atoms whose images lie 10.4 Å apart. There, at one mean-value k-point, away from Γ, VASP relaxed 68 defect structures with PBEsol, and then, with r²SCAN, the best at each charge that the defect held. A relaxation stops, often at its first step in the second functional, once it is predicted to gain under 4 meV more in the first or 8 meV in the second, and that gain is counted. One that runs out of steps may have up to 50 meV left. The size correction (after Kumagai and Oba) uses a static permittivity of 9.2 to 11.9 by axis. Of three sites it is on the one that is lowest at a charge of −3, by 0.00 and 1.30 eV in PBEsol. Its other charges were started only there, and on another site its levels may differ.", "The band edges are HSE06's, by our DFT code, 4.6 eV apart. Aligned by the mean electrostatic potential, HSE06's valence-band top lies 0.87 eV below r²SCAN's, and its conduction-band bottom 0.30 eV above r²SCAN's, whose gap is 3.46 eV with the supercell's settings. Unless it is said below, a deep level stays put while those edges move, so its depth changes by that edge's shift.", "The defect's levels aren't settled, since at a charge of +1 a run didn't finish or didn't settle.", "The study goes on without counting those runs of the defect, so none of the numbers below is settled. That leaves no calculated state at a charge of +1, though one there may be stable. It may lie far lower, so any formation energy below may be far too high, and any charge beyond those that were calculated is a guess. As the Fermi level rises through the gap, the defect's charge goes from +3 to +2, then 0, then −2, then −3. (+3/+2) lies 0.15 eV above the valence-band top and 4.48 eV below the conduction-band bottom. (+2/0) isn't settled: at a charge of +1, a state that holds its electron may be missing. Whatever that state's energy, the charges +2 and 0 cross 1.38 eV above the valence-band top and 3.25 eV below the conduction-band bottom. The charge of 0 may not be stable at all, since the state at a charge of +1 may lie lower. (0/−2) isn't settled: it comes out 1.47 eV above the valence-band top and 3.16 eV below the conduction-band bottom, but would move towards the trapped hole's level by as much as that one is too deep, divided by its change of charge. The crossing (0/−3) doesn't depend on that, and lies 1.78 eV above the valence-band top. (−2/−3) lies 2.41 eV above the valence-band top and 2.22 eV below the conduction-band bottom: its hole traps itself on a single O (one with 2 Al and 1 Ga neighbours). That comes from the closed shell's own orbital, counted from the band edge, which avoids the self-interaction that spreads such a carrier. This level moves with that edge, so HSE06's shift is no part of its depth.", "At a charge of −3, one Ga atom nearby moves 1.8 Å, to lie between two empty sites, and then has 6 O at 1.95 to 2.00 Å. At a charge of 0, with three unpaired electrons and 77% of the atoms' spin on three O, its 4 nearest O (at first 1.83 to 1.87 Å away) move about 0.05 Å outwards. At a charge of +2, with one unpaired electron and 59% of the atoms' spin on one O, one O atom nearby moves 2.1 Å, into the empty site, and then has 2 O at 1.40 to 1.51 Å. At a charge of +3, with two unpaired electrons and 72% of the atoms' spin on three O, one O atom nearby moves 1.6 Å, into the empty site, and then has 2 O at 1.36 to 1.39 Å. At a charge of −2 the defect has the trapped hole. 76% of its orbital is on one O. The O's 2 bonds to Al, of 1.82 to 1.85 Å, lengthen by 0.09 Å, and its bond to Ga, of 1.92 Å, lengthens by 0.13 Å.", "Formation energy, not settled: 4.25 eV with the Fermi level in mid-gap (3.03 eV at the valence-band top and −2.60 eV at the conduction-band bottom), under the conditions of growth that favour the defect most, with a chemical potential, counted from the element at 0 K, of −3.57 eV for Ga, in equilibrium with O₂ gas at 1000 K and 1 bar and solid Ga₂O₃ from the Materials Project. Under the conditions that favour it least, it costs 3.39 eV more. Where the energy is below zero, the defect would form until it had moved the Fermi level. These energies put the crystal 3 meV per atom above its competing phases of other formulas, which is within the functional's error, so it is taken as level with them, which narrows the chemical potentials' range or fixes them.", "At a charge of −2 the defect can capture an electron from the conduction-band bottom, which frees 2.22 eV. Its luminescence isn't settled, since its levels aren't, so these numbers are only for information. The atoms then move, by 1.8 amu^½ Å in mass-weighted distance, and give 1.19 eV to phonons, so the emission peaks at 1.04 eV. Of that relaxation, 0.38 eV is the correction for the cell's size, mostly for the ions' polarisation beyond it. The motion and its forces are only those within the cell. By the forces that set off that motion, the phonons' mean energy is 69 meV, and so the Huang–Rhys factor is 17. That makes the band 0.67 eV wide at half its height in the cold, and 0.72 eV at 300 K. The two states' parabolas cross 0.23 eV up, which is the classical barrier to capture without light. Any error in HSE06's gap passes into these energies.", "At a charge of −1 or above, the vacancy's holes can bond the anions around it in many ways. So further starting structures brought those anions together, or moved one towards the empty site. The most promising new structures, if any, were also relaxed in r²SCAN, and count where it finds them clearly lower. A still lower one isn't ruled out. That near the valence-band top, and at so high a charge, (+3/+2) may not lie in the gap at all, given the error of the correction for the cell's size."]}, "run_times": {"this_property": ["Our DFT code, r²SCAN single point (20 atoms, 48 k-points): 13 s on 4 vCPUs (AMD EPYC).", "Our DFT code, HSE06 single point with band energies (20 atoms, 3×3×3 k-mesh, bands at 2 k-points): 47 s on 16 vCPUs (AMD EPYC).", "Our DFT code, r²SCAN single point with band energies (20 atoms, 100 k-points, bands at 4 k-points): 10 s on 16 vCPUs (AMD EPYC).", "Our DFT code, r²SCAN DFPT Γ-point phonons, permittivity and Born charges with their ground state (20 atoms, 48 k-points, further k-points of its own for the field's response): 53 s on 16 vCPUs (AMD EPYC).", "pydefect, finite-size charge corrections, 85 runs: 2 to 4 s each on 4 vCPUs, summing to 3.7 min.", "Its runs, timed or not, include those on the perfect crystal, and any on an element, but not those behind its hull of competing phases."]}}